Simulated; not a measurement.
{"formula": "V2C", "space_group": "Pbcn", "property": "relaxed structure and ground state", "method": {"name": "rVV10", "program": "VASP 6.6.1", "in_general": "The crystal is relaxed with density functional theory in VASP, a plane-wave PAW code, using rVV10, a nonlocal van der Waals functional, with spin. DFT starts from a learned potential's guess (PET-MAD or PET-OMat) where that lies near the starting structure, and from the starting structure too where the guess goes far. A few collinear magnetic orders are tried wherever a moment survives, and the relaxation keeps the starting symmetry unless such an order lowers it. All this is at 0 K, for perfectly ordered crystals, without zero-point energy, spin–orbit coupling or a Hubbard U. VASP gives the energies, forces and stresses, and our own optimiser moves the atoms and the cell, with the stress corrected for the finite cutoff."}, "structure": {"cell": {"a": 4.559, "b": 5.775, "c": 5.049}, "sites": [["V", "8d", 0.2441, 0.1175, 0.0768], ["C", "4c", 0, 0.3736, 0.25]], "relaxed_in": "rVV10", "starting_structure": "a measured one from the Crystallography Open Database", "before_relaxation": {"space_group": "Pbcn", "cell": {"a": 4.567, "b": 5.744, "c": 5.026}, "sites": [["V", "8d", 0.247, 0.132, 0.079], ["C", "4c", 0, 0.38, 0.25]]}}, "values": {"volume_Å3_per_atom": 11.08, "density_g_per_cm3": 5.69, "formation_energy_eV_per_atom": -0.414, "band_gap_eV": 0.0, "magnetic_order": "none"}, "measured": ["Measured at an unlisted temperature: a = 4.567 Å, b = 5.744 Å and c = 5.026 Å (Dopovidi Akademii Nauk Ukrains'koi RSR, Seriya A: Fiziko-Matematichni Ta Tekhnichni Nauki 41, 387, 1979; COD 1533881). The relaxed volume is 0.8% larger. In the measured cell, the relaxed fractional coordinates put every atom within 0.09 Å of its measured place."], "notes_on_the_results": {"notes": ["Relaxed V₂C: space group Pbcn, 12 atoms in the primitive cell, 11.08 Å³ per atom, 5.69 g/cm³", "Neighbours: V has 3 C (1 at 2.02, 1 at 2.03 and 1 at 2.05 Å) and 12 V at 2.72 to 2.95 Å. C has 6 V (2 at 2.02, 2 at 2.03 and 2 at 2.05 Å) [CV₆ octahedron].", "Formation energy: −0.414 eV per atom, from bcc V (space group Im-3m) and graphite (space group P6_3/mmc).", "Magnetism: no moments. No lower state came from starting with parallel or opposed spins.", "Band gap (rVV10): none, so it is a metal. The density of states at the Fermi level, averaged over about 0.1 eV, is 0.54 per eV per atom."]}, "run_times": {"this_calculation": ["VASP, rVV10 single point, 11 runs (12 atoms): from 59 s (36 k-points, spin-polarised, light settings) to 2.8 min (180 k-points, spin-polarised, light settings) on 16 vCPUs, summing to 22 min.", "The learned potential PET-OMat, finite-difference Hessian to precondition DFT's relaxation (12 atoms): 9 s on 4 vCPUs (AMD EPYC).", "VASP, rVV10 relaxation (12 atoms, 150 k-points, 4 steps): 5.8 min on 16 vCPUs (Intel Xeon).", "VASP, rVV10 single point with band energies (12 atoms, 336 k-points, bands at 174 k-points): 4.6 min on 16 vCPUs (AMD EPYC).", "Together these used 8.6 vCPU-hours."]}}